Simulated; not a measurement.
{"formula": "C11H11N3O4", "space_group": "P-1", "property": "band gap under pressure", "method": {"name": "r²SCAN+rVV10, from cells of slightly less and more volume with the shape and atoms relaxed, at 0 K", "program": "dft", "known_error": "In our tests of r²SCAN on nine mostly stiff crystals without moments, the gap's dE/d ln V was on average 1.0 eV from the measured one and its dE/dP 7 meV per GPa, though a soft crystal's error per GPa can be many times that."}, "notes": ["Its molecules, chains or layers are only weakly bound to one another, so the modulus, and any slope per GPa, is rough.", "The remaining notes are on the crystal's structure and ground state.", "In a crystal of molecules, the gap in r²SCAN+rVV10 was typically 35 to 45% narrower than by G₀W₀ in our tests."], "caution": "Some of these results are doubtful; see the notes after them.", "structure": {"cell": {"a": 6.453, "b": 7.014, "c": 11.573, "alpha": 80.42, "beta": 88.6, "gamma": 76.09}, "sites": [["C", "2i", 0.1366, 0.0975, 0.1818], ["C", "2i", 0.144, 0.0904, 0.3025], ["C", "2i", 0.2149, 0.4283, 0.6264], ["C", "2i", 0.2199, 0.4162, 0.7473], ["C", "2i", 0.2443, 0.761, 0.2075], ["C", "2i", 0.2516, 0.2574, 0.5754], ["C", "2i", 0.257, 0.7533, 0.3281], ["C", "2i", 0.2661, 0.2294, 0.8175], ["C", "2i", 0.2931, 0.0698, 0.6461], ["C", "2i", 0.2964, 0.5712, 0.1591], ["C", "2i", 0.3045, 0.056, 0.768], ["H", "2i", 0.0917, 0.2389, 0.1234], ["H", "2i", 0.1014, 0.2262, 0.3394], ["H", "2i", 0.1848, 0.5734, 0.5714], ["H", "2i", 0.197, 0.5489, 0.7871], ["H", "2i", 0.2367, 0.7217, -0.0081], ["H", "2i", 0.2546, 0.2676, 0.481], ["H", "2i", 0.2991, 0.461, 0.0074], ["H", "2i", 0.2869, 0.0794, 0.974], ["H", "2i", 0.2844, 0.9181, 0.5204], ["H", "2i", 0.3113, 0.6117, 0.3852], ["H", "2i", 0.4529, 0.7748, 0.8084], ["O", "2i", 0.2775, 0.2164, 0.936], ["O", "2i", 0.3269, 0.8966, 0.6048], ["O", "2i", 0.3469, 0.8783, 0.8426], ["O", "2i", 0.3595, 0.4111, 0.2264], ["N", "2i", 0.1886, 0.9338, 0.1336], ["N", "2i", 0.2083, 0.919, 0.3754], ["N", "2i", 0.2682, 0.5865, 0.044]], "relaxed_in": "r²SCAN+rVV10", "starting_structure": "a measured one from the Crystallography Open Database"}, "values": {"gap_slope_with_pressure_meV_per_GPa": -27.4, "gap_slope_with_log_volume_eV": 0.43, "least_direct_gap_slope_with_log_volume_eV": 0.3, "hydrostatic_bulk_modulus_GPa": 15.8}, "ground_state": {"method": "r²SCAN+rVV10", "program": "dft", "energy_above_hull_meV_per_atom": 226, "band_gap_eV": 2.02, "magnetic_order": "none"}, "notes_on_the_results": {"notes": ["With 2% less and more volume (steps of 0.02 in ln V), and the shape and atoms relaxed, the pressure changes by +0.34 and −0.29 GPa, which is a bulk modulus of 15.8 GPa. Each 1% of volume changes a by 0.53%, b by 0.20% and c by 0.23%, and the angles too.", "The r²SCAN+rVV10 gap changes by −9 meV when squeezed and by +9 meV when stretched, so dE/d ln V is 0.43 eV and dE/dP is −27.4 meV per GPa.", "The least direct gap changes by −6 meV when squeezed and by +6 meV when stretched, so its dE/d ln V is 0.30 eV and its dE/dP is −18.9 meV per GPa.", "A slope of under 1 eV in the volume is within the method's error, so even its sign is unsure.", "The remaining notes are on the crystal's structure and ground state.", "Its volume ends 6% smaller than in the measured structure from which it began. The calculation leaves out thermal and zero-point expansion."]}, "run_times": {"this_property": ["r²SCAN+rVV10 relaxation in a fixed cell, 9 runs (58 atoms, 90 k-points): from 44 s (1 step) to 2.5 min (10 steps) on 16 vCPUs, summing to 13 min.", "r²SCAN+rVV10 single point with band energies, 3 runs (58 atoms, 18 k-points): from 19 s (bands at 55 k-points) to 41 s (bands at 41 k-points) on 16 vCPUs (Intel Xeon), summing to 92 s.", "Together these used 4.0 vCPU-hours."]}}